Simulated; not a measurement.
{"formula": "Zr10VBi5", "space_group": "I422", "property": "relaxed structure and formation energy", "method": {"name": "r²SCAN", "program": "dft", "known_error": "On magnetic metals in our tests, it missed measured formation enthalpies by 0.08 eV per atom and volumes by 2% on average. Its competing phases and elements may have used any of our builds. Put on one zero, their energies agreed within 0.13 meV per atom in nine of ten, but about one magnetic run in fifty ended in another state."}, "notes": ["A learned potential took the relaxation's first steps, and DFT finished it. No distortion of lower symmetry was looked for, except any that an order of spins or orbitals brings, so the crystal may be unstable against one.", "The hull is built from a list of measured and predicted phases of these elements, in the same method. Most of those were relaxed by a learned potential and then loosely by DFT, which in a few left the potential's cell as it was.", "In our tests the cohesive energies of 22 transition metals missed by 0.4 eV per atom on average, and a compound carries its elements' errors in proportion.", "Without spin–orbit coupling, which lowers free atoms of Tl, Pb, Bi and Po, the cohesive energy is too high.", "The states at the Fermi level are averaged over about 0.1 eV.", "A label such as Zr1 counts that element's sites, in the structure's order.", "The formation energy is relative to ω-Zr (lower in r²SCAN than its usual form), bcc V and rhombohedral Bi.", "Our list of phases has no other structure of this formula, so none was compared.", "r²SCAN can give a metal moments that are too large, or that the real one lacks, and can choose the wrong order."], "values": {"formation_energy_eV_per_atom": -0.403, "energy_above_hull_meV_per_atom": 0, "cohesive_energy_eV_per_atom": 4.96, "band_gap_eV": 0.0, "states_at_fermi_level_per_eV_per_atom": 0.6, "unenhanced_sommerfeld_coefficient_mJ_per_K2_per_mol_of_atoms": 1.41, "density_g_per_cm3": 9.06, "volume_Å3_per_atom": 22.99, "magnetic_order": "antiferromagnetic", "kind_of_order_is_decided_in_this_method": true, "net_moment_μB_per_formula_unit": 0.0, "formation_energy_with_spin_orbit_eV_per_atom": -0.369, "band_gap_with_spin_orbit_eV": 0.0, "states_at_fermi_level_with_spin_orbit_per_eV_per_atom": 0.6, "dimensions_of_bonding": 3, "is_polar": false, "nearest_neighbours_Å": {"V–Bi": 2.84, "Zr–Zr": 2.84, "Zr–V": 2.94, "Zr–Bi": 3.0}, "neighbours": {"Zr1": "10 Zr (2 at 2.84, 4 at 3.60 and 4 at 3.66 Å) and 4 Bi at 3.00 Å", "Zr2": "1 V at 2.94 Å, 5 Bi at 3.01 to 3.37 Å and 9 Zr at 3.19 to 3.75 Å", "V": "2 Bi at 2.84 Å and 8 Zr at 2.94 Å", "Bi1": "2 V at 2.84 Å and 8 Zr at 3.01 Å", "Bi2": "10 Zr at 3.00 to 3.37 Å"}, "shortest_distances_of_other_pairs_Å": {"Bi–Bi": 3.97}, "lowest_mixture_of_other_formulas": [{"formula": "Zr2Bi", "space_group": "I4/mmm", "share_of_atoms": 0.938, "formation_energy_eV_per_atom": -0.416, "structure_is_by_analogy": true}, {"formula": "V", "share_of_atoms": 0.062}], "energy_above_that_mixture_meV_per_atom": -12}, "structure": {"cell": {"a": 11.389, "c": 5.672}, "sites": [["Zr", "4c", 0, 0.5, 0], ["Zr", "16k", 0.0759, 0.2165, 0.2363], ["V", "2a", 0, 0, 0], ["Bi", "2b", 0, 0, 0.5], ["Bi", "8j", 0.1639, 0.6639, 0.25]], "relaxed_in": "r²SCAN", "before_relaxation": {"source": "a calculated one, made by putting other elements into a structure from the Materials Project or the Crystallography Open Database and relaxing it with the learned potential PET-OMat", "space_group": "I422", "cell": {"a": 11.377, "c": 5.753}, "sites": [["Zr", "4c", 0, 0.5, 0], ["Zr", "16k", 0.0741, 0.2148, 0.2318], ["V", "2a", 0, 0, 0], ["Bi", "2b", 0, 0, 0.5], ["Bi", "8j", 0.1643, 0.6643, 0.25]]}}, "notes_on_the_results": {"notes": ["The values with spin–orbit coupling rest on a further run, with no atom moved and the spins started along c. All the others leave it out. In our tests on four compounds of Pb, formation energies lay 0.12 eV per atom below measured enthalpies on average without the coupling, and 0.03 below with it. The coupling's change in the states at the Fermi level is only rough, above all near a band's edge, since its tetrahedra aren't corrected for the bands' curvature."]}, "run_times": {"relaxation_and_ground_state": ["r²SCAN single point, 2 runs (16 atoms): 25 s (160 k-points, light settings) and 28 s (24 k-points, spin-polarised) on 4 vCPUs.", "r²SCAN single point, 8 runs (spin-polarised): from 19 s (16 atoms, 160 k-points, light settings) to 2.4 min (32 atoms, 144 k-points) on 16 vCPUs (AMD EPYC), summing to 8.2 min.", "r²SCAN relaxation, 2 runs (spin-polarised): 64 s (16 atoms, 160 k-points, 5 steps) and 2.5 min (32 atoms, 60 k-points, 6 steps) on 16 vCPUs (AMD EPYC).", "r²SCAN single point with band energies (32 atoms, 144 k-points, bands at 108 k-points, spin-polarised): 4.7 min on 16 vCPUs (AMD EPYC).", "r²SCAN single point with density of states (32 atoms, 45 k-points, 360-point k-mesh for the density of states, spin-polarised): 3.1 min on 16 vCPUs (AMD EPYC).", "r²SCAN+SOC single point with density of states (32 atoms, 45 k-points, 360-point k-mesh for the density of states): 7.2 min on 16 vCPUs (AMD EPYC).", "Together these used 7.2 vCPU-hours."]}}